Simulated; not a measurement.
{"formula": "NbCo2", "space_group": "P6_3/mmc", "property": "shifts of the vibrations at Γ with pressure", "method": {"name": "harmonic modes at Γ, from force constants by displacements in r²SCAN, in cells with 2% less and more volume, with the shape and atoms relaxed, in the same magnetic order", "program": "The DFT code, with our own scripts for the modes and their slopes", "known_error": "In our only test on a metal, Sb, the slope was nearly twice the measured one, while in 14 insulators without moments, half of 62 measured slopes, all under 10 cm⁻¹ per GPa, were met within 0.4."}, "notes": ["A Grüneisen parameter is −d ln ν/d ln V, and a slope is that times the frequency over the bulk modulus, both at zero pressure and 0 K.", "In our tests, two codes' Grüneisen parameters differed by up to 0.15 for lines above 170 cm⁻¹, and mostly by up to 0.4 for those from 90 to 150, and none under 90 was compared. For a line near 90 cm⁻¹ that pressure softens fast, they were −5.9 and −4.4.", "In our tests on 20 non-magnetic metals in r²SCAN, 1.5 times the k-points along each axis changed the highest line's Grüneisen parameter by 3% or less in 18, and by 10 and 14% in the other two.", "The k-points can move a metal's low modes far: in our tests a denser mesh raised one by half in one metal, and made a large imaginary one real in another.", "The remaining notes are on the crystal's structure and ground state.", "r²SCAN puts the magnetic metals Cr, Fe and Co too low in energy beside many of their compounds, so one that has been made can seem unstable, most of all where that element is among its competing phases.", "r²SCAN can give a metal moments that are too large, or that the real one lacks, and can choose the wrong order."], "caution": "Some of these results are doubtful; see the notes after them.", "structure": {"cell": {"a": 4.792, "c": 7.901}, "sites": [["Nb", "4f", "1/3", "2/3", 0.0598], ["Co", "2a", 0, 0, 0], ["Co", "6h", 0.8309, 0.6618, 0.25]], "relaxed_in": "r²SCAN", "starting_structure": "a calculated one from the Materials Project"}, "values": {"highest_mode_slope_cm-1_per_GPa": 2.8, "highest_mode_gruneisen_parameter": 1.62, "least_gruneisen_parameter_of_modes_from_50_cm-1": null, "modes": [{"frequency_cm-1": 58, "symmetry": "E2u", "allowed_in": "neither Raman nor infrared", "gruneisen_parameter": 5.3, "slope_cm-1_per_GPa": 1.6, "kinetic_energy_and_motion": "Nb 83%, Co 17%"}, {"frequency_cm-1": 111, "symmetry": "E2g", "allowed_in": "Raman", "gruneisen_parameter": 1.3, "slope_cm-1_per_GPa": 0.7, "kinetic_energy_and_motion": "Co 87%"}, {"frequency_cm-1": 113, "symmetry": "B1g", "allowed_in": "neither Raman nor infrared", "gruneisen_parameter": 0.3, "slope_cm-1_per_GPa": 0.2, "kinetic_energy_and_motion": "Nb 95%"}, {"frequency_cm-1": 140, "symmetry": "E1u", "allowed_in": "infrared", "gruneisen_parameter": 1.8, "slope_cm-1_per_GPa": 1.3, "kinetic_energy_and_motion": "Co 69%, Nb 31%"}, {"frequency_cm-1": 146, "symmetry": "E1g", "allowed_in": "Raman", "gruneisen_parameter": 1.6, "slope_cm-1_per_GPa": 1.2, "kinetic_energy_and_motion": "Nb 100%"}, {"frequency_cm-1": 150, "symmetry": "A2u", "allowed_in": "infrared", "gruneisen_parameter": null, "slope_cm-1_per_GPa": null, "kinetic_energy_and_motion": "Co 52%, Nb 48%"}, {"frequency_cm-1": 155, "symmetry": "E2u", "allowed_in": "neither Raman nor infrared", "gruneisen_parameter": 0.9, "slope_cm-1_per_GPa": 0.7, "kinetic_energy_and_motion": "Co 88%"}, {"frequency_cm-1": 158, "symmetry": "B2u", "allowed_in": "neither Raman nor infrared", "gruneisen_parameter": 2.4, "slope_cm-1_per_GPa": 2.0, "kinetic_energy_and_motion": "Nb 100%"}, {"frequency_cm-1": 159, "symmetry": "E2g", "allowed_in": "Raman", "gruneisen_parameter": 2.2, "slope_cm-1_per_GPa": 1.9, "kinetic_energy_and_motion": "Nb 60%, Co 40%"}, {"frequency_cm-1": 160, "symmetry": "A2g", "allowed_in": "neither Raman nor infrared", "gruneisen_parameter": -0.5, "slope_cm-1_per_GPa": -0.4, "kinetic_energy_and_motion": "Co 100%"}, {"frequency_cm-1": 164, "symmetry": "A1g", "allowed_in": "Raman", "gruneisen_parameter": 1.9, "slope_cm-1_per_GPa": 1.6, "kinetic_energy_and_motion": "Nb 100%"}, {"frequency_cm-1": 174, "symmetry": "B1u", "allowed_in": "neither Raman nor infrared", "gruneisen_parameter": -0.31, "slope_cm-1_per_GPa": -0.3, "kinetic_energy_and_motion": "Co 100%"}, {"frequency_cm-1": 178, "symmetry": "E1u", "allowed_in": "infrared", "gruneisen_parameter": 1.27, "slope_cm-1_per_GPa": 1.2, "kinetic_energy_and_motion": "Co 90%"}, {"frequency_cm-1": 204, "symmetry": "E1g", "allowed_in": "Raman", "gruneisen_parameter": 1.14, "slope_cm-1_per_GPa": 1.2, "kinetic_energy_and_motion": "Co 100%"}, {"frequency_cm-1": 222, "symmetry": "B2u", "allowed_in": "neither Raman nor infrared", "gruneisen_parameter": 2.1, "slope_cm-1_per_GPa": 2.4, "kinetic_energy_and_motion": "Co 100%"}, {"frequency_cm-1": 227, "symmetry": "B1g", "allowed_in": "neither Raman nor infrared", "gruneisen_parameter": 1.43, "slope_cm-1_per_GPa": 1.7, "kinetic_energy_and_motion": "Co 95%"}, {"frequency_cm-1": 247, "symmetry": "E1u", "allowed_in": "infrared", "gruneisen_parameter": 2.38, "slope_cm-1_per_GPa": 3.0, "kinetic_energy_and_motion": "Co 85%"}, {"frequency_cm-1": 248, "symmetry": "E2g", "allowed_in": "Raman", "gruneisen_parameter": 2.13, "slope_cm-1_per_GPa": 2.7, "kinetic_energy_and_motion": "Co 73%, Nb 27%"}, {"frequency_cm-1": 250, "symmetry": "E2u", "allowed_in": "neither Raman nor infrared", "gruneisen_parameter": 1.34, "slope_cm-1_per_GPa": 1.7, "kinetic_energy_and_motion": "Co 95%"}, {"frequency_cm-1": 286, "symmetry": "A2u", "allowed_in": "infrared", "gruneisen_parameter": 0.67, "slope_cm-1_per_GPa": 1.0, "kinetic_energy_and_motion": "Co 92%"}, {"frequency_cm-1": 323, "symmetry": "A1g", "allowed_in": "Raman", "gruneisen_parameter": 1.82, "slope_cm-1_per_GPa": 3.0, "kinetic_energy_and_motion": "Co 100%"}, {"frequency_cm-1": 337, "symmetry": "B2u", "allowed_in": "neither Raman nor infrared", "gruneisen_parameter": 1.62, "slope_cm-1_per_GPa": 2.8, "kinetic_energy_and_motion": "Co 100%"}], "bulk_modulus_GPa": 193, "percent_change_of_axes_for_1_percent_of_volume": {"a": 0.31, "c": 0.39}}, "ground_state": {"method": "r²SCAN", "program": "dft", "energy_above_hull_meV_per_atom": 17, "magnetic_order": "ferromagnetic"}, "notes_on_the_results": {"notes": ["The line at 150 cm⁻¹ moves too unevenly on the two sides to have a single slope. Squeezing and stretching give Grüneisen parameters of −0.64 and 0.46. Any other figure for such a line is the mean of the two sides', and counts as no value.", "If it's really a metal, free electrons largely hide the infrared lines.", "A separate calculation of its harmonic spectrum, by frozen waves, found no imaginary mode at its own wavevectors."]}, "run_times": {"this_property": ["r²SCAN relaxation in a fixed cell, 7 runs (12 atoms, 847 k-points, spin-polarised): from 23 s to 49 s (both of those: 3 steps) on 16 vCPUs, summing to 4.2 min.", "r²SCAN finite-difference Γ-point phonons with their ground state, 3 runs (12 atoms, 847 k-points, spin-polarised): 7.5 to 22 min each on 16 vCPUs, summing to 47 min.", "Together these used 14 vCPU-hours."]}}